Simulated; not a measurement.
{"material": "amorphous Ni₅₆Si₂₃Mo₂₁", "nominal_atomic_percent": {"Mo": 21.0, "Ni": 56.0, "Si": 23.0}, "how_its_cells_were_made": "The learned potential PET-MAD-S 1.6 cooled 6 melts of about 100 atoms (starting temperature 2100 to 2300 K) at 23 to 26 K/ps, with its pressure corrected to DFT's, to 45% of their starting temperature, and then to 300 K in a few ps. VASP, in r²SCAN at one k-point, without spin, then relaxed each glass's atoms and volume at 0 K. So fast a quench leaves more disorder than a real glass has, and the composition may really crystallise or unmix.", "cell": "Number 3 of 6. One cell's values scatter about the glass's.", "atoms_in_the_cell": {"Mo": 21, "Ni": 56, "Si": 23}, "structure": {"method": "A learned potential's quench, relaxed in r²SCAN by VASP.", "cubic_cell_side_angstrom": 10.607, "positions_angstrom": {"Mo": [[10.11, 1.48, 5.57], [9.29, 2.79, 7.64], [9.7, 5.58, 7.23], [1.18, 2.35, 3.79], [10.44, 0.45, 1.09], [2.08, 5.25, 7.2], [5.85, 0.15, 7.57], [9.93, 8.78, 8.71], [5.12, 0.56, 4.88], [8.75, 7.92, 6.34], [10.12, 8.17, 4.1], [4.73, 10.49, 0.89], [7.65, 3.33, 2.1], [10.57, 6.46, 9.56], [3.14, 0.95, 2.65], [1.66, 2.69, 6.93], [5.82, 3.41, 4.62], [6.89, 4.22, 7.44], [0.02, 8.42, 0.94], [0.71, 10.28, 3.42], [6.19, 9.75, 2.89]], "Ni": [[2.25, 9.58, 1.27], [3.4, 7.41, 7.75], [8.33, 3.45, 5.01], [3.43, 6.97, 5.29], [6.12, 4.0, 10.01], [4.17, 2.66, 0.8], [8.47, 2.76, 10.43], [0.03, 6.33, 2.44], [2.5, 3.39, 9.62], [6.56, 10.55, 9.91], [1.84, 9.75, 7.45], [6.75, 9.37, 5.87], [2.83, 5.85, 9.53], [0.13, 4.06, 5.55], [7.69, 0.79, 1.44], [9.43, 1.63, 3.09], [5.93, 7.06, 2.55], [2.28, 0.42, 5.28], [0.41, 2.04, 9.74], [3.54, 3.45, 2.95], [1.13, 10.23, 9.75], [1.01, 6.24, 4.86], [10.54, 9.71, 6.08], [5.55, 1.8, 2.54], [9.02, 0.61, 9.51], [5.81, 7.41, 6.84], [0.87, 7.48, 7.04], [4.69, 5.18, 6.49], [8.36, 7.26, 10.34], [0.87, 4.76, 0.51], [7.6, 7.85, 4.1], [3.51, 9.38, 3.78], [8.41, 4.93, 9.41], [9.05, 5.24, 1.11], [7.01, 2.04, 8.63], [8.47, 0.1, 7.15], [6.19, 8.26, 0.36], [2.01, 6.91, 0.93], [4.53, 1.85, 9.17], [4.81, 2.63, 6.86], [7.6, 5.43, 3.25], [8.58, 10.27, 4.7], [4.07, 9.26, 6.34], [1.82, 7.86, 3.1], [1.75, 2.68, 1.33], [9.88, 4.14, 3.24], [8.82, 9.58, 2.5], [7.18, 5.76, 5.64], [2.81, 4.52, 4.99], [4.66, 6.21, 0.64], [5.51, 4.49, 2.14], [3.59, 10.16, 9.07], [7.44, 8.84, 8.46], [3.48, 6.05, 2.85], [3.73, 8.12, 10.29], [5.4, 6.16, 8.93]], "Si": [[8.31, 9.47, 0.22], [4.03, 8.15, 1.9], [6.24, 1.97, 0.24], [3.46, 0.82, 7.22], [7.36, 1.4, 3.8], [10.15, 3.03, 1.27], [5.2, 5.71, 4.26], [5.22, 8.57, 8.75], [0.47, 4.09, 8.85], [8.41, 7.36, 2.05], [1.57, 4.8, 3.02], [3.13, 4.65, 0.94], [4.31, 4.17, 8.55], [1.81, 8.13, 9.22], [6.86, 5.76, 0.64], [9.29, 5.82, 4.71], [1.89, 8.66, 5.33], [3.44, 2.38, 5.01], [7.18, 1.89, 6.29], [5.28, 8.19, 4.66], [7.58, 6.61, 8.15], [0.11, 0.61, 7.94], [2.62, 1.14, 10.53]]}}, "density": {"method": "The volume that VASP's r²SCAN gave after the learned potential's quench.", "known_error": "Against 31 measured amorphous metals it was 3% high on average, and its root-mean-square error in a change was 9%.", "g_per_cm3": 8.28}, "resistivity": {"method": "Calculated by the Kubo–Greenwood formula, in r²SCAN without spin, by our plane-wave PAW DFT code, at 500 eV on a shifted 3×3×3 mesh. The formula's delta function is broadened to a half-width of 0.1 eV at 1/e of its height. The conductivity is averaged over the axes. The structure is VASP's relaxed one, with no thermal motion, so the temperature enters only by the Fermi function. Spin–orbit coupling, localisation beyond the cell, and a real sample's impurities, voids and surfaces are left out.", "known_error": "It narrowly missed our bar on 93 measured amorphous metals with under 40% of Mn, Fe and Co. It was about 10% low on average, and the root-mean-square error of the logarithm was 26% (32% among films), against 53% for one constant. By a split made afterwards, the 71 that are based on transition metals give 21% against 28%, with 83% of clearly different pairs in the right order, where our bar is 85%. All ten that measure over 300 µΩ cm came out at 0.4 to 0.7 of that. Only one of the 93 held nitrogen, and none was a boride or phosphide of an early transition metal.", "at_300_k_microohm_cm": 162.0, "at_other_broadenings_microohm_cm": {"0.05 eV": 167.0, "0.2 eV": 157.0, "0.4 eV": 150.0}, "notes_on_the_results": {"cautions": ["Among the checked alloys that were calculated at 100 to 200 µΩ cm, one constant did as well as this method (22%), so a small difference from another such alloy may not be real."]}}, "density_of_states": {"method": "Our sums over the same levels, in r²SCAN without spin, by our plane-wave PAW DFT code, each broadened by exp(−x²/s²) with s = 0.15 eV, and counting both spins.", "known_error": "It wasn't checked against measurements. A measured Sommerfeld coefficient is larger than the bare one, by the electrons' coupling to vibrations and spins.", "at_the_fermi_level_per_ev_and_atom": 0.68}, "run_times": ["r²SCAN ground state and Kubo–Greenwood sums in our DFT code (100 atoms): 185 s on 16 vCPUs (AMD EPYC)."]}